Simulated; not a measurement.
{"formula": "Ba11Ta6S26", "space_group": "P1", "property": "electric field gradients and quadrupole couplings", "method": {"name": "r²SCAN+rVV10", "program": "dft", "known_error": "In our tests on 74 crystals, 83 quadrupole couplings of various elements lay typically 10% from the measured ones, and within 25% four times in five, though small ones can be far off."}, "notes": ["The gradients are for atoms at rest. Vzz is the tensor's principal value of largest size. A coupling is the size of eQVzz/h, for the isotope's tabulated quadrupole moment Q (Stone, IAEA, INDC(NDS)-0833, 2021). A site's number counts its element's sites in the structure's order.", "Spin–orbit coupling is left out, which can move the gradients at and beside Ta. In our tests it moved some heavy elements' by next to nothing, and Bi's in Bi₂Se₃ by over half."], "caution": "Some of these results are doubtful; see the notes after them.", "structure": {"cell": {"a": 6.818, "b": 11.957, "c": 14.45, "alpha": 82.44, "beta": 75.27, "gamma": 89.51}, "sites": [["Ba", "1a", 0, 0, 0], ["Ba", "1a", 0.0263, 0.3629, 0.7895], ["Ba", "1a", 0.111, 0.727, 0.6099], ["Ba", "1a", 0.2098, 0.431, 0.3925], ["Ba", "1a", 0.3088, 0.7902, 0.2045], ["Ba", "1a", 0.4096, 0.4593, 0.0031], ["Ba", "1a", 0.517, 0.8558, 0.7872], ["Ba", "1a", 0.6229, 0.2204, 0.6118], ["Ba", "1a", 0.7152, 0.9278, 0.3987], ["Ba", "1a", 0.8118, 0.2995, 0.2076], ["Ba", "1a", 0.925, 0.6568, 0.9927], ["Ta", "1a", 0.0559, 0.0342, 0.7307], ["Ta", "1a", 0.1648, 0.0877, 0.4936], ["Ta", "1a", 0.2886, 0.1099, 0.2537], ["Ta", "1a", 0.5615, 0.5311, 0.7287], ["Ta", "1a", 0.6457, 0.5835, 0.4961], ["Ta", "1a", 0.7832, 0.6189, 0.2632], ["S", "1a", -0.0072, 0.8558, 0.8169], ["S", "1a", 0.0134, 0.056, 0.2015], ["S", "1a", 0.0757, 0.5513, 0.178], ["S", "1a", 0.1413, 0.2244, 0.602], ["S", "1a", 0.2186, 0.9393, 0.3829], ["S", "1a", 0.2591, 0.6093, 0.8022], ["S", "1a", 0.2989, 0.0964, 0.8019], ["S", "1a", 0.3142, 0.7951, 0.9966], ["S", "1a", 0.3033, 0.3029, 0.2013], ["S", "1a", 0.3591, 0.9704, 0.5957], ["S", "1a", 0.3614, 0.4805, 0.6018], ["S", "1a", 0.4676, 0.1686, 0.3806], ["S", "1a", 0.4563, 0.6836, 0.3976], ["S", "1a", 0.5068, 0.3509, 0.8088], ["S", "1a", 0.5601, 0.5512, 0.1848], ["S", "1a", 0.5497, 0.0507, 0.1448], ["S", "1a", 0.6262, 0.7233, 0.6022], ["S", "1a", 0.7101, 0.4376, 0.3888], ["S", "1a", 0.7551, 0.6042, 0.816], ["S", "1a", 0.7836, 0.119, 0.8186], ["S", "1a", 0.8062, 0.8035, 0.1854], ["S", "1a", 0.8562, 0.4754, 0.5982], ["S", "1a", 0.8727, 0.9802, 0.6061], ["S", "1a", 0.9357, 0.3933, 0.9979], ["S", "1a", 0.9588, 0.6763, 0.389], ["S", "1a", 0.9509, 0.1826, 0.4073]], "relaxed_in": "r²SCAN+rVV10", "starting_structure": "a calculated one from the Materials Project"}, "values": {"sites": {"Ba1": {"Vzz_1e21_V_per_m2": -12.2, "asymmetry": 0.86, "isotope": "137Ba", "quadrupole_coupling_size_MHz": 69.7, "highest_NQR_line_MHz": 38.9}, "Ba2": {"Vzz_1e21_V_per_m2": -8.06, "asymmetry": 0.63, "isotope": "137Ba", "quadrupole_coupling_size_MHz": 46.0, "highest_NQR_line_MHz": 24.5}, "Ba3": {"Vzz_1e21_V_per_m2": 3.73, "asymmetry": 0.19, "isotope": "137Ba", "quadrupole_coupling_size_MHz": 21.3, "highest_NQR_line_MHz": 10.7}, "Ba4": {"Vzz_1e21_V_per_m2": 3.17, "asymmetry": 0.57, "isotope": "137Ba", "quadrupole_coupling_size_MHz": 18.1, "highest_NQR_line_MHz": 9.53}, "Ba5": {"Vzz_1e21_V_per_m2": -8.71, "asymmetry": 0.3, "isotope": "137Ba", "quadrupole_coupling_size_MHz": 49.7, "highest_NQR_line_MHz": 25.2}, "Ba6": {"Vzz_1e21_V_per_m2": -9.09, "asymmetry": 0.91, "isotope": "137Ba", "quadrupole_coupling_size_MHz": 51.9, "highest_NQR_line_MHz": 29.3}, "Ba7": {"Vzz_1e21_V_per_m2": -8.25, "asymmetry": 0.58, "isotope": "137Ba", "quadrupole_coupling_size_MHz": 47.1, "highest_NQR_line_MHz": 24.8}, "Ba8": {"Vzz_1e21_V_per_m2": 3.91, "asymmetry": 0.99, "isotope": "137Ba", "quadrupole_coupling_size_MHz": 22.3, "highest_NQR_line_MHz": 12.9}, "Ba9": {"Vzz_1e21_V_per_m2": 4.22, "asymmetry": 0.55, "isotope": "137Ba", "quadrupole_coupling_size_MHz": 24.1, "highest_NQR_line_MHz": 12.6}, "Ba10": {"Vzz_1e21_V_per_m2": -8.56, "asymmetry": 0.45, "isotope": "137Ba", "quadrupole_coupling_size_MHz": 48.9, "highest_NQR_line_MHz": 25.3}, "Ba11": {"Vzz_1e21_V_per_m2": 10.7, "asymmetry": 0.1, "isotope": "137Ba", "quadrupole_coupling_size_MHz": 60.8, "highest_NQR_line_MHz": 30.5}, "Ta1": {"Vzz_1e21_V_per_m2": 11.4, "asymmetry": 0.38, "isotope": "181Ta", "quadrupole_coupling_size_MHz": 872, "highest_NQR_line_MHz": 184}, "Ta2": {"Vzz_1e21_V_per_m2": -7.74, "asymmetry": 0.88, "isotope": "181Ta", "quadrupole_coupling_size_MHz": 593, "highest_NQR_line_MHz": 117}, "Ta3": {"Vzz_1e21_V_per_m2": -14.5, "asymmetry": 0.8, "isotope": "181Ta", "quadrupole_coupling_size_MHz": 1111, "highest_NQR_line_MHz": 222}, "Ta4": {"Vzz_1e21_V_per_m2": -10.1, "asymmetry": 0.75, "isotope": "181Ta", "quadrupole_coupling_size_MHz": 771, "highest_NQR_line_MHz": 155}, "Ta5": {"Vzz_1e21_V_per_m2": 7.38, "asymmetry": 0.9, "isotope": "181Ta", "quadrupole_coupling_size_MHz": 566, "highest_NQR_line_MHz": 111}, "Ta6": {"Vzz_1e21_V_per_m2": 8.52, "asymmetry": 0.35, "isotope": "181Ta", "quadrupole_coupling_size_MHz": 653, "highest_NQR_line_MHz": 138}, "S1": {"Vzz_1e21_V_per_m2": -1.38, "asymmetry": 0.8, "Vzz_axis": "at 37° to its shortest bond (to Ta)", "isotope": "33S", "quadrupole_coupling_size_MHz": 2.32, "highest_NQR_line_MHz": 1.28}, "S2": {"Vzz_1e21_V_per_m2": -1.97, "asymmetry": 0.64, "Vzz_axis": "at 75° to its shortest bond (to Ta)", "isotope": "33S", "quadrupole_coupling_size_MHz": 3.31, "highest_NQR_line_MHz": 1.76}, "S3": {"Vzz_1e21_V_per_m2": -2.14, "asymmetry": 0.39, "Vzz_axis": "at 14° to its shortest bond (to Ta)", "isotope": "33S", "quadrupole_coupling_size_MHz": 3.59, "highest_NQR_line_MHz": 1.84}, "S4": {"Vzz_1e21_V_per_m2": 4.24, "asymmetry": 0.44, "Vzz_axis": "at 80° to its shortest bond (to Ta)", "isotope": "33S", "quadrupole_coupling_size_MHz": 7.11, "highest_NQR_line_MHz": 3.67}, "S5": {"Vzz_1e21_V_per_m2": -3.94, "asymmetry": 0.66, "Vzz_axis": "at 81° to its shortest bond (to Ta)", "isotope": "33S", "quadrupole_coupling_size_MHz": 6.62, "highest_NQR_line_MHz": 3.54}, "S6": {"Vzz_1e21_V_per_m2": 2.3, "asymmetry": 0.49, "Vzz_axis": "at 58° to its shortest bond (to Ta)", "isotope": "33S", "quadrupole_coupling_size_MHz": 3.86, "highest_NQR_line_MHz": 2.0}, "S7": {"Vzz_1e21_V_per_m2": -1.8, "asymmetry": 0.96, "Vzz_axis": "at 60° to its shortest bond (to Ta)", "isotope": "33S", "quadrupole_coupling_size_MHz": 3.02, "highest_NQR_line_MHz": 1.73}, "S8": {"Vzz_1e21_V_per_m2": -3.84, "asymmetry": 0.63, "Vzz_axis": "at 13° to its shortest bond (to Ba)", "isotope": "33S", "quadrupole_coupling_size_MHz": 6.44, "highest_NQR_line_MHz": 3.43}, "S9": {"Vzz_1e21_V_per_m2": -2.03, "asymmetry": 0.96, "Vzz_axis": "at 65° to its shortest bond (to Ta)", "isotope": "33S", "quadrupole_coupling_size_MHz": 3.41, "highest_NQR_line_MHz": 1.95}, "S10": {"Vzz_1e21_V_per_m2": -3.4, "asymmetry": 0.7, "Vzz_axis": "at 81° to its shortest bond (to Ta)", "isotope": "33S", "quadrupole_coupling_size_MHz": 5.71, "highest_NQR_line_MHz": 3.08}, "S11": {"Vzz_1e21_V_per_m2": 3.82, "asymmetry": 0.07, "Vzz_axis": "at 74° to its shortest bond (to Ta)", "isotope": "33S", "quadrupole_coupling_size_MHz": 6.42, "highest_NQR_line_MHz": 3.21}, "S12": {"Vzz_1e21_V_per_m2": 4.2, "asymmetry": 0.57, "Vzz_axis": "towards a neighbouring Ta", "isotope": "33S", "quadrupole_coupling_size_MHz": 7.04, "highest_NQR_line_MHz": 3.71}, "S13": {"Vzz_1e21_V_per_m2": 3.7, "asymmetry": 0.11, "Vzz_axis": "at 77° to its shortest bond (to Ta)", "isotope": "33S", "quadrupole_coupling_size_MHz": 6.22, "highest_NQR_line_MHz": 3.11}, "S14": {"Vzz_1e21_V_per_m2": -2.05, "asymmetry": 0.3, "Vzz_axis": "at 14° to its shortest bond (to Ta)", "isotope": "33S", "quadrupole_coupling_size_MHz": 3.44, "highest_NQR_line_MHz": 1.75}, "S15": {"Vzz_1e21_V_per_m2": 2.5, "asymmetry": 0.63, "Vzz_axis": "at 58° to its shortest bond (to Ta)", "isotope": "33S", "quadrupole_coupling_size_MHz": 4.19, "highest_NQR_line_MHz": 2.23}, "S16": {"Vzz_1e21_V_per_m2": -2.75, "asymmetry": 0.17, "Vzz_axis": "towards a neighbouring Ta", "isotope": "33S", "quadrupole_coupling_size_MHz": 4.62, "highest_NQR_line_MHz": 2.32}, "S17": {"Vzz_1e21_V_per_m2": 3.68, "asymmetry": 0.34, "Vzz_axis": "at 72° to its shortest bond (to Ta)", "isotope": "33S", "quadrupole_coupling_size_MHz": 6.18, "highest_NQR_line_MHz": 3.15}, "S18": {"Vzz_1e21_V_per_m2": 3.51, "asymmetry": 0.93, "Vzz_axis": "at 68° to its shortest bond (to Ta)", "isotope": "33S", "quadrupole_coupling_size_MHz": 5.9, "highest_NQR_line_MHz": 3.34}, "S19": {"Vzz_1e21_V_per_m2": -1.98, "asymmetry": 0.99, "isotope": "33S", "quadrupole_coupling_size_MHz": 3.32, "highest_NQR_line_MHz": 1.91}, "S20": {"Vzz_1e21_V_per_m2": -3.69, "asymmetry": 0.95, "Vzz_axis": "at 13° to its shortest bond (to Ta)", "isotope": "33S", "quadrupole_coupling_size_MHz": 6.19, "highest_NQR_line_MHz": 3.53}, "S21": {"Vzz_1e21_V_per_m2": 2.41, "asymmetry": 0.48, "Vzz_axis": "at 57° to its shortest bond (to Ta)", "isotope": "33S", "quadrupole_coupling_size_MHz": 4.05, "highest_NQR_line_MHz": 2.1}, "S22": {"Vzz_1e21_V_per_m2": -3.67, "asymmetry": 0.67, "Vzz_axis": "at 89° to its shortest bond (to Ta)", "isotope": "33S", "quadrupole_coupling_size_MHz": 6.16, "highest_NQR_line_MHz": 3.3}, "S23": {"Vzz_1e21_V_per_m2": -3.8, "asymmetry": 0.76, "Vzz_axis": "at 85° to its shortest bond (to Ta)", "isotope": "33S", "quadrupole_coupling_size_MHz": 6.37, "highest_NQR_line_MHz": 3.48}, "S24": {"Vzz_1e21_V_per_m2": -3.71, "asymmetry": 0.51, "Vzz_axis": "towards a neighbouring Ba", "isotope": "33S", "quadrupole_coupling_size_MHz": 6.22, "highest_NQR_line_MHz": 3.24}, "S25": {"Vzz_1e21_V_per_m2": -3.31, "asymmetry": 0.95, "Vzz_axis": "at 79° to its shortest bond (to Ta)", "isotope": "33S", "quadrupole_coupling_size_MHz": 5.56, "highest_NQR_line_MHz": 3.17}, "S26": {"Vzz_1e21_V_per_m2": 2.69, "asymmetry": 0.94, "Vzz_axis": "at 78° to its shortest bond (to Ta)", "isotope": "33S", "quadrupole_coupling_size_MHz": 4.52, "highest_NQR_line_MHz": 2.57}}}, "ground_state": {"method": "r²SCAN+rVV10", "program": "dft", "energy_above_hull_meV_per_atom": 22, "magnetic_order": "none"}, "notes_on_the_results": {"notes": ["By Löwdin's projections, S12's p orbital along the axis of Vzz holds 1.50 electrons, and the two across it 1.58 each on average; S4's p orbital along the axis of Vzz holds 1.52 electrons, and the two across it 1.58 each on average; S5's p orbital along the axis of Vzz holds 1.63 electrons, and the two across it 1.54 each on average. These counts move charge from anions to cations, so they compare only between sites with like neighbours, and to about 0.03 electron. In our tests an imbalance of under 0.2 electron followed the gradient poorly.", "Where the asymmetry is near 1, Vzz's sign and axis say little.", "The remaining notes are on the crystal's structure and ground state.", "The crystal's relaxation moved far from the starting structure.", "At its size, the gap in r²SCAN+rVV10 is typically 20 to 40% too narrow, by our tests, and can be under half the real one."]}, "run_times": {"this_property": ["r²SCAN+rVV10 single point with electric field gradients (43 atoms, 48 k-points): 1.7 min on 16 vCPUs (AMD EPYC).", "r²SCAN+rVV10 single point (43 atoms, 48 k-points): 2.6 min on 16 vCPUs (AMD EPYC).", "Together these used 68 vCPU-minutes."]}}